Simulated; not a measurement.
{"formula": "AgMnRhCl6", "space_group": "P-31c", "property": "magnetic ground state among collinear orders", "method": {"name": "r²SCAN+U (U = 1.7 eV on Mn)", "program": "dft", "known_error": "On oxides and halides with a U in our tests, it told rightly whether a magnet has a net moment or is an antiferromagnet in 158 of 184, missed measured ordered moments by 0.3 μB on average, and gave an order to 10 of 11 that really have none. Its competing phases and elements may have used any of our builds. Put on one zero, their energies agreed within 0.13 meV per atom in nine of ten, but about one magnetic run in fifty ended in another state."}, "notes": ["The moments are spins alone, and a site's is that within a sphere whose radius is about 0.4 of its atom's shortest bond.", "In our tests on five chlorides and bromides, the gap in r²SCAN with a U was up to 1.5 eV too narrow."], "caution": "Some of these results are doubtful; see the notes after them.", "structure": {"cell": {"a": 6.289, "c": 11.79}, "sites": [["Ag", "2b", 0, 0, 0], ["Mn", "2c", "1/3", "2/3", 0.25], ["Rh", "2d", "2/3", "1/3", 0.25], ["Cl", "12i", 0.0217, 0.3667, 0.6342]], "relaxed_in": "r²SCAN+U (U = 1.7 eV on Mn)", "starting_structure": "a calculated one from the Alexandria database"}, "values": {"magnetic_order": "antiferromagnetic", "kind_of_order_is_decided_in_this_method": false, "net_moment_μB_per_formula_unit": 0.0, "site_moments_μB": {"Mn": [4.49, -4.49]}, "list_of_orders": [{"order": "spins opposed in 2/3 of the Mn–Mn pairs at 6.29 Å and 2/3 at 6.92 Å", "energy_meV_per_magnetic_atom": -0.5}, {"order": "the ground state's order (spins opposed in none of the Mn–Mn pairs at 6.29 Å and all at 6.92 Å)", "energy_meV_per_magnetic_atom": -0.5}, {"order": "spins opposed in 2/3 of the Mn–Mn pairs at 6.29 Å and half at 6.92 Å", "energy_meV_per_magnetic_atom": -0.4}, {"order": "spins opposed in 2/3 of the Mn–Mn pairs at 6.29 Å and 1/3 at 6.92 Å", "energy_meV_per_magnetic_atom": -0.3}, {"order": "parallel spins", "energy_meV_per_magnetic_atom": 0}]}, "ground_state": {"method": "r²SCAN+U", "program": "dft", "energy_above_hull_meV_per_atom": 11}, "notes_on_the_results": {"notes": ["By their coarse meshes of k-points, the list's energies can be several meV off.", "The lowest orders that were compared lie within 1 meV per magnetic atom of each other, so in this method the crystal would order only below about 10 K, if at all, unless other pairs of spins couple more strongly.", "The magnetic order is undecided, since the lowest states are too close to rank with confidence. One of them has a net moment of 5.0 μB per formula unit, and the values are for another. Spins are parallel out to 6.29 Å, and opposed in all of the Mn–Mn pairs at 6.92 Å and in all at 9.35 Å. The spins form alternating (001) layers, 5.9 Å apart. With its spins parallel, the net moment is 5.00 μB per formula unit, which counts the spin outside the spheres too.", "This is the lowest state found from six collinear starts. The list's distances and energies, per Mn, are from rougher runs with fewer k-points, on the structure relaxed from parallel spins. With the full k-points, and relaxed only where that promised a gain, this state lies 0.5 meV per Mn below parallel spins. Relaxing this order promised next to no gain, so its structure is the one to which the parallel start relaxed. The gap depends on the order: in r²SCAN+U and on the same k-points, another state, with a net moment of 5.0 μB per formula unit, has a gap that is 0.14 eV narrower. The list leaves out further states, from −0.2 up."]}}